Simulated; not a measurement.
{"formula": "Mg3Rh2P2", "space_group": "Pbcm", "property": "electric field gradients and quadrupole couplings", "method": {"name": "r²SCAN", "program": "dft", "known_error": "In our tests on 74 crystals, 83 quadrupole couplings of various elements lay typically 10% from the measured ones, and within 25% four times in five, though small ones can be far off."}, "notes": ["The gradients are for atoms at rest. Vzz is the tensor's principal value of largest size. A coupling is the size of eQVzz/h, for the isotope's tabulated quadrupole moment Q (Stone, IAEA, INDC(NDS)-0833, 2021). A site's number counts its element's sites in the structure's order."], "caution": "Some of these results are doubtful; see the notes after them.", "values": {"sites": {"Mg1": {"Vzz_1e21_V_per_m2": 0.46, "asymmetry": 0.77, "Vzz_axis": "towards a neighbouring P", "isotope": "25Mg", "quadrupole_coupling_size_MHz": 2.24, "highest_NQR_line_MHz": 0.614}, "Mg2": {"Vzz_1e21_V_per_m2": 1.48, "asymmetry": 0.42, "Vzz_axis": "at 74° to its shortest bond (to P)", "isotope": "25Mg", "quadrupole_coupling_size_MHz": 7.11, "highest_NQR_line_MHz": 2.07}, "Rh": {"Vzz_1e21_V_per_m2": 8.32, "asymmetry": 0.8}, "P1": {"Vzz_1e21_V_per_m2": -4.49, "asymmetry": 0.1}, "P2": {"Vzz_1e21_V_per_m2": -1.83, "asymmetry": 0.08}}}, "structure": {"cell": {"a": 5.231, "b": 7.356, "c": 11.834}, "sites": [["Mg", "4d", 0.1276, 0.237, 0.25], ["Mg", "8e", 0.3676, 0.6125, 0.6076], ["Rh", "8e", 0.152, 0.5243, 0.091], ["P", "4c", 0.0897, 0.25, 0], ["P", "4d", 0.3936, 0.6109, 0.25]], "relaxed_in": "r²SCAN", "starting_structure": "a guess, made by putting other elements into another crystal's structure, and relaxing or resizing it with learned potentials"}, "ground_state": {"method": "r²SCAN", "program": "dft", "energy_above_hull_meV_per_atom": 20, "magnetic_order": "none"}, "notes_on_the_results": {"notes": ["At Rh, P1 and P2, a coarser mesh of k-points may change the gradient by up to a quarter, or by 0.04 × 10²¹ V/m² where it is small."]}, "run_times": {"this_property": ["r²SCAN single point with electric field gradients, 2 runs (28 atoms): 15 s (120 k-points) and 26 s (210 k-points) on 16 vCPUs (Intel Xeon)."]}}